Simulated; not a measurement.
{"what": "Modifying a surface, as before an etch: H replaced by Br, on diamond(100)-(2×1), with one H on each dimer atom", "coverage": "1 exchange in the cell, which is 1.0 per nm², or 1/16 for each (1×1) cell of the unreconstructed face", "series": "The coverage changes, through 1, 4, 8, 12 and 16 in the cell.", "method": "Plane-wave PAW DFT in our DFT code, with a smooth cutoff centred on 570 eV, a Γ-centred 3×3 mesh, a dipole correction, and Gaussian smearing of 0.02 eV, extrapolated to zero. Slabs and gases were relaxed in r²SCAN+rVV10. RPBE, rev-vdW-DF2 and HSE06 are single points on the r²SCAN+rVV10 structures and lattice, and of those only rev-vdW-DF2 has dispersion. The cell keeps the untreated lattice, so a modified layer can be strained. Energies have no zero-point, thermal or spin–orbit terms, and none is a barrier. Each slab's energy had a search for lower electronic states, spin-polarised ones included (a lighter one in HSE06). Each gas is the lowest of a few shapes, in each functional's own lowest spin, which needn't be the measured ground state.", "starting_surface": "C₁₂₈H₃₂, over 101.2 Å². The slab was cut from the bulk crystal, with 8 atomic layers and a back of H-ended dimers. The lowest 3 layers and their H are held.", "search": "Basin hopping with short anneals, on the learned potentials PET-MAD-XS and PET-MAD-S (1.6), which have no spin, tried 4,633 structures, with the added atoms on the surface, in its bonds and beneath it. The lowest structures with other added elements were also tried here, first on a learned potential. The surface's own atoms could move, but none was added or lost beyond the exchange, which fixes only the net composition. A structure didn't count if a molecule had come off (but for a hydride that hydrogen bonds hold), if two like added atoms had bonded, if one lay among the held atoms, or if it stood over 6 Å above the starting top. DFT calculated 2 of them and relaxed 2, with PET-MAD-S choosing the optimiser's steps. The lowest in this cell needn't be the real surface's form, nor one that it can reach.", "known_errors": "This kind's check against measurements passed for structures, and missed for energies and levels. In r²SCAN+rVV10, 25 bond lengths of adatoms on metals, Si and Ge were off by a mean 1.3% (0.03 Å), and the commonest site was right in all 30 layers, though for I on Ni(100) the lowest structure was a rebuilt one, and not the measured overlayer. It overbound H, O, Cl and I on metals by a mean 12% of the bond to the free atom (0.41 eV in 14 cases, against a mark of 8%), and by 28% in the four with a halogen. On those 14, rev-vdW-DF2 erred by 12% and RPBE by 5%. They take the lowest calculated coverage, which can be below the measured one. In r²SCAN+rVV10, eight changes of a work function, ionisation energy or electron affinity were off by a mean 38% (0.51 eV, against a mark of 25%), and 11 of 12 measured signs were right. The largest error was 87% (2.6 eV), for O on diamond, where the search found a rebuilt layer that the real surface needn't have. No binding energy was checked on a semiconductor. Against nine measured enthalpies of reactions among main-group gases, the bare electronic energies were off by a mean 2% (0.16 eV) in r²SCAN+rVV10, 8% in RPBE, 5% in rev-vdW-DF2 and 2% in HSE06. Against four of tungsten's fluorides, which also lack spin–orbit coupling, r²SCAN+rVV10 overbound by a mean 7% (0.9 eV). Removal energies haven't been checked against measurements, and aren't etch rates. They can jump by several eV between coverages, with how well the hole heals. Of about 1,600 whose remaining atoms another calculation also reached, a fifth were over 10% lower with the rest in its lowest known form. RPBE's removal energies can be far below the others'. In one test each on Si, TiN and HfO₂, relaxing the slabs in RPBE at its own volume raised them by 1, 5 and 19% (up to 0.65 eV), which closed under a fifth of that difference. A second search, twice as hard and from another seed, ended over 0.05 eV a cell above or below the first in 3 of 78 plain overlayers, and in 33 of 76 rebuilt layers. Those 33 differed by a median 3% of the mean reaction energy (0.04 eV), and four by over 10%. On the same structures and one k-point, VASP differed from our DFT code by a mean 0.7% in both 173 reaction energies (0.01 eV) and 100 removal energies (0.03 eV).", "lowest_structure_in_r²SCAN+rVV10": "The added atoms lie on the surface, and break none of its back bonds.", "reaction_energies_eV (negative is downhill)": [{"reaction": "H(surface) + HBr(g) → Br(surface) + H₂(g)", "mean_from_the_starting_surface": {"r²SCAN+rVV10": 0.52, "RPBE": 0.92, "rev-vdW-DF2": 0.48, "HSE06": 0.85}, "methods_on_its_sign": "they agree"}, {"reaction": "H(surface) + 1/2 Br₂(g) → Br(surface) + 1/2 H₂(g)", "mean_from_the_starting_surface": {"r²SCAN+rVV10": 0.0, "RPBE": 0.44, "rev-vdW-DF2": 0.04, "HSE06": 0.3}, "methods_on_its_sign": "too near zero to tell"}], "taking_off_an_atom": {"about": "The energy to take one atom of the surface into the gas, alone or with ligands from within 5 Å. PET-MAD-S ranked up to 12 unlike atoms that have enough within that reach, mostly with only their own and the nearest others, and DFT relaxed what the easiest of those left behind. That had no further search, so each value is an upper bound on its reaction's energy in this cell. A lone atom was taken from a modified site. Bonds and moves are net changes, since a like atom can drop into the hole. Only these products were tried.", "from_this_surface": [{"leaves_as": "CBr(g)", "its_unpaired_electrons_in_r²SCAN+rVV10": 1, "energy_eV": {"r²SCAN+rVV10": 9.39, "RPBE": 8.17, "rev-vdW-DF2": 9.31, "HSE06": 9.58}, "methods_on_the_sign": "they agree", "bonds_cut": {"C–C": 3}, "its_ligands": "It had 1 of its 1 ligand already.", "atoms_tried": 6, "largest_move_of_the_rest_Å": 0.35}], "from_the_starting_surface": [{"leaves_as": "CH(g)", "its_unpaired_electrons_in_r²SCAN+rVV10": 1, "energy_eV": {"r²SCAN+rVV10": 10.74, "RPBE": 10.02, "rev-vdW-DF2": 10.79, "HSE06": 11.13}, "methods_on_the_sign": "they agree", "bonds_cut": {"C–C": 3}, "its_ligands": "It had 1 of its 1 ligand already.", "atoms_tried": 3, "largest_move_of_the_rest_Å": 0.38}]}, "the_modified_layer": {"about": "All in r²SCAN+rVV10, as means over each group. For the surface's own atoms, two numbers are the values before and after the modification. Bonds are judged by distance. A back bond joins two of the starting surface's atoms, other than H and terminal groups, and counts as broken once it's 25% longer or another atom has gone into it. ICOHP (more negative for a stronger covalent bond, and not a bond energy) and the bond order ICOBI come from our DFT code's own, still provisional projection, and compare only between bonds of the same elements. Bader's charges are left out where their basins are in doubt. Löwdin's depend on the projection, and show only trends.", "added_atoms": [{"atoms": "1 Br, bonded to 1 C", "height_over_those_Å": 1.91, "Bader_charge_e": -0.22, "Löwdin_charge_e": -0.1, "Br–C": {"length_Å": 2.005, "ICOHP_eV": -6.0, "ICOBI": 0.89}}], "lowest_and_highest_added_atom_over_the_starting_top_Å": [0.9, 0.9], "mean_distance_to_the_nearest_like_added_atom_Å": {"Br": 10.06}, "the_surface's_atoms": [{"atoms": "1 C, bonded to 1 Br of the added atoms", "rise_Å": -0.01, "Bader_charge_e": [0.01, -0.02], "change_of_Löwdin_charge_e": 0.16, "back_bonds_an_atom": {"before": 3.0, "kept": 3.0}, "kept_back_bonds": {"to": "C", "length_Å": [1.566, 1.564], "ICOHP_eV": [-10.08, -10.26], "ICOBI": [0.961, 0.961]}}], "broken_back_bonds_in_the_cell": 0}, "levels_eV": {"about": "The edges are the highest filled and lowest empty levels on the mesh, from the vacuum over the top face. The whole slab's are often states of its untreated back, so the upper half's take only levels with a third or more of their weight above about the starting slab's middle, and can jump by 1 eV or more as a level crosses that share. They are a thin slab's, which may be surface states, and aren't the bulk's ionisation energy or electron affinity.", "edges": {"r²SCAN+rVV10": {"before": {"whole_slab": [-4.39, -0.44], "upper_half": [-4.39, -0.44]}, "after": {"whole_slab": [-4.86, -1.06], "upper_half": [-4.86, -1.06]}}, "HSE06": {"before": {"whole_slab": [-4.87, -0.55], "upper_half": [-4.87, -0.55]}, "after": {"whole_slab": [-5.34, -1.03], "upper_half": [-5.34, -0.8]}}}, "rise_of_the_vacuum_level_over_the_held_atoms'_potential": {"r²SCAN+rVV10": 0.47, "RPBE": 0.45, "rev-vdW-DF2": 0.43, "HSE06": 0.48}}, "other_structures": {"others_that_r²SCAN+rVV10_relaxed_to_within_0.01_to_0.2_eV_a_cell": 0}, "structure": {"about": "Relaxed in r²SCAN+rVV10, in Cartesian Å, and without its 80 deepest atoms.", "cell": [[10.062, 0.0, 0.0], [0.0, 10.062, 0.0], [0.0, 0.0, 28.0]], "added": ["Br 7.55 3.90 11.03"], "others": ["H 2.52 8.79 10.13", "H 5.03 8.80 10.13", "H 10.06 8.80 10.13", "H 2.52 3.76 10.13", "H 5.01 3.75 10.13", "H 0.02 3.75 10.13", "H 7.55 8.80 10.12", "H 5.04 6.32 10.11", "H 10.06 6.32 10.11", "H 2.52 6.32 10.11", "H 7.55 6.35 10.11", "H 5.03 1.28 10.10", "H 0.00 1.28 10.10", "H 2.52 1.28 10.10", "H 7.55 1.27 10.10", "C 2.52 8.38 9.12", "C 5.02 3.34 9.12", "C 0.01 3.34 9.12", "C 5.03 8.38 9.12", "C 10.06 8.38 9.12", "C 2.52 3.34 9.12", "C 7.55 3.31 9.11", "C 7.55 8.38 9.11", "C 5.03 6.76 9.11", "C 10.06 6.76 9.11", "C 2.52 6.75 9.10", "C 7.55 6.77 9.10", "C 0.00 1.72 9.10", "C 5.03 1.72 9.10", "C 2.52 1.72 9.10", "C 7.55 1.69 9.09", "C 6.28 3.71 8.33", "C 8.81 3.71 8.33", "C 1.26 8.74 8.31", "C 3.77 8.74 8.31", "C 6.29 8.74 8.31", "C 8.81 8.74 8.31", "C 3.77 3.70 8.31", "C 1.26 3.70 8.31", "C 6.29 6.41 8.29", "C 8.80 6.41 8.29", "C 3.77 6.40 8.29", "C 1.26 6.40 8.29", "C 1.26 1.37 8.29", "C 3.77 1.37 8.29", "C 6.29 1.36 8.28", "C 8.81 1.36 8.28", "C 6.29 5.04 7.50", "C 8.80 5.04 7.50", "C 3.77 5.04 7.49", "C 1.26 5.04 7.49", "C 3.77 0.01 7.49", "C 1.26 0.01 7.49", "C 6.29 0.01 7.49", "C 8.81 0.01 7.49", "C 6.29 2.56 7.31", "C 8.80 2.56 7.31", "C 3.77 7.59 7.31", "C 1.26 7.59 7.31", "C 6.29 7.59 7.31", "C 8.80 7.59 7.31", "C 1.26 2.56 7.31", "C 3.77 2.56 7.31", "C 7.55 5.04 6.57", "C 5.03 5.04 6.57", "C 10.06 5.04 6.57", "C 2.52 5.04 6.57", "C 2.52 0.01 6.57", "C 5.03 0.01 6.57", "C 0.00 0.01 6.57", "C 7.55 0.01 6.57", "C 5.03 2.56 6.46", "C 7.55 2.56 6.46", "C 0.00 2.56 6.46", "C 2.52 7.59 6.46", "C 5.03 7.59 6.46", "C 7.55 7.59 6.46", "C 0.00 7.59 6.46", "C 2.52 2.55 6.45"]}, "run_times": ["r²SCAN+rVV10 relaxation of the starting surface in our DFT code, with other functionals' single points (160 atoms): 915 s on 16 vCPUs (Intel Xeon).", "r²SCAN+rVV10 relaxations of a gas in our DFT code, with other functionals' single points, 5 runs (2 atoms): 29 to 1,543 s each on 8 vCPUs (AMD EPYC, AMD EPYC 9755).", "relaxations with the treatment undone, on the learned potential PET-MAD-S (1.6): 187 s on 16 vCPUs (Intel Xeon 6975P-C).", "r²SCAN+rVV10 relaxations of the surfaces that products leave behind, in our DFT code, with other functionals' single points, 3 runs (158 atoms): 2,906 to 6,052 s each on 16 vCPUs (AMD EPYC, AMD EPYC 9755, Intel Xeon).", "HSE06 single points in our DFT code, from r²SCAN+rVV10's states, 2 runs (158 to 160 atoms): 69 to 101 s each on one H100.", "a look for atoms to remove, on the learned potential PET-MAD-S (1.6): 74 s on 16 vCPUs (Intel Xeon).", "basin hopping on the learned potentials PET-MAD-XS and PET-MAD-S (1.6), 2 runs (160 atoms): 2,850 to 3,576 s each on 16 vCPUs (AMD EPYC).", "r²SCAN+rVV10 relaxations of a coverage's candidates in our DFT code, with other functionals' single points (160 atoms): 695 s on 16 vCPUs (AMD EPYC).", "relaxations with a learned potential, and not DFT, 2 runs (160 atoms): 1 s each on one shared H100."]}